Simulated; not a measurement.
{"formula": "Sc2Ni2Si", "space_group": "Immm", "property": "relaxed structure and formation energy", "method": {"name": "r²SCAN", "program": "dft", "known_error": "On alloys and other crystals with few anions or none in our tests, it missed measured formation enthalpies by 0.05 eV per atom and volumes by 1.5% on average. Its competing phases and elements may have used any of our builds. Put on one zero, their energies agreed within 0.13 meV per atom in nine of ten, but about one magnetic run in fifty ended in another state."}, "notes": ["A learned potential took the relaxation's first steps, and DFT finished it. No distortion of lower symmetry was looked for, except any that an order of spins or orbitals brings, so the crystal may be unstable against one.", "The hull is built from a list of measured and predicted phases of these elements, in the same method. Most of those were relaxed by a learned potential and then loosely by DFT, which in a few left the potential's cell as it was.", "In our tests the cohesive energies of 22 transition metals missed by 0.4 eV per atom on average, and a compound carries its elements' errors in proportion.", "The states at the Fermi level are averaged over about 0.1 eV.", "The formation energy is relative to hcp Sc (ferromagnetic in r²SCAN, unlike the real metal; the moments lower that metal by about 40 meV per Sc atom), ferromagnetic fcc Ni and diamond Si."], "values": {"formation_energy_eV_per_atom": -0.716, "energy_above_hull_meV_per_atom": 20, "cohesive_energy_eV_per_atom": 5.12, "band_gap_eV": 0.0, "states_at_fermi_level_per_eV_per_atom": 0.74, "unenhanced_sommerfeld_coefficient_mJ_per_K2_per_mol_of_atoms": 1.75, "density_g_per_cm3": 5.12, "volume_Å3_per_atom": 15.27, "magnetic_order": "none", "dimensions_of_bonding": 3, "is_polar": false, "nearest_neighbours_Å": {"Ni–Si": 2.34, "Sc–Ni": 2.7}, "neighbours": {"Sc": "6 Ni (2 at 2.70 and 4 at 2.77 Å), 4 Si (2 at 2.93 and 2 at 3.08 Å) and 5 Sc (1 at 3.10 and 4 at 3.27 Å)", "Ni": "2 Si at 2.34 Å, 2 Ni at 2.41 and 2.56 Å and 6 Sc (2 at 2.70 and 4 at 2.77 Å)", "Si": "4 Ni at 2.34 Å and 8 Sc (4 at 2.93 and 4 at 3.08 Å) [icosahedron]"}, "shortest_distances_of_other_pairs_Å": {"Si–Si": 3.91}, "lowest_mixture_of_other_formulas": [{"formula": "Sc2Ni3Si", "space_group": "P6_3/mmc", "share_of_atoms": 0.75, "formation_energy_eV_per_atom": -0.735, "structure_is_by_analogy": true}, {"formula": "Sc5Si3", "space_group": "P6_3/mcm", "share_of_atoms": 0.2, "formation_energy_eV_per_atom": -0.81, "structure_is_from": "the Materials Project"}, {"formula": "ScNi", "space_group": "Pm-3m", "share_of_atoms": 0.05, "formation_energy_eV_per_atom": -0.466, "structure_is_from": "the Materials Project"}], "energy_above_that_mixture_meV_per_atom": 20}, "structure": {"cell": {"a": 3.912, "b": 4.972, "c": 7.848}, "sites": [["Sc", "4i", 0, 0, 0.3026], ["Ni", "4g", 0, 0.2578, 0], ["Si", "2b", 0, 0.5, 0.5]], "relaxed_in": "r²SCAN", "before_relaxation": {"source": "a calculated one from the Alexandria database", "space_group": "Immm", "cell": {"a": 3.914, "b": 5.015, "c": 7.936}, "sites": [["Sc", "4i", 0, 0, 0.3024], ["Ni", "4g", 0, 0.2582, 0], ["Si", "2b", 0, 0.5, 0.5]]}}, "notes_on_the_results": {"notes": ["Another structure of this formula, one built by analogy with a form of Sc₂Ni₂Sn, in space group P4/mbm, lies 160 meV per atom above the crystal.", "The relaxed crystal is itself among the listed phases, one from Alexandria.", "No lower state came from starting with parallel or opposed spins."]}, "run_times": {"relaxation_and_ground_state": ["The learned potential PET-OMat, first guess at the structure, which DFT may not use (5 atoms): 7 s on 4 vCPUs (AMD EPYC).", "r²SCAN single point, 10 runs: from 6 s (5 atoms, 480 k-points, light settings) to 21 s (10 atoms, 240 k-points, spin-polarised, light settings) on 4 vCPUs (AMD EPYC), summing to 2.1 min.", "r²SCAN single point, 2 runs (10 atoms, 288 k-points, spin-polarised, light settings): 12 s each on 16 vCPUs (AMD EPYC).", "r²SCAN relaxation (5 atoms, 576 k-points, 6 steps): 16 s on 4 vCPUs (AMD EPYC).", "r²SCAN single point with band energies (5 atoms, 600 k-points, bands at 486 k-points): 15 s on 4 vCPUs (AMD EPYC).", "Together these used 17 vCPU-minutes."]}}